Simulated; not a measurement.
{"formula": "LaScGe", "space_group": "I4/mmm", "property": "surface energy and work function", "of": {"face": "(1 0 1)", "terminations": ["La, with Sc at 0.75 Å beneath it as cut", "Ge, with Sc at 0.50 Å beneath it as cut"]}, "method": {"name": "r²SCAN on a slab", "program": "dft", "known_error": "In our r²SCAN tests on four faces of Fe and Ni, work functions were 0.25 to 1.0 eV too low, and Fe's mean surface energy matched measurement; other magnets' are untested."}, "notes": ["The slab was started in the crystal's magnetic order, and no other was tried at the face.", "The surface stress is rough: in our test on one face of a metal, it went from 0.8 to 1.9 N/m with the mesh and the thickness.", "The slab's two sides differ, so its energy and stress are their means, and any pair of numbers is in the order of the terminations.", "The slab is bare and stoichiometric. A learned potential (PET-OMat) chose its cut and starting positions, from which r²SCAN relaxed it, with its middle held. A reconstruction may have been missed, and no other thickness was tried.", "The remaining notes are on the crystal's structure and ground state.", "r²SCAN can give a metal moments that are too large, or that the real one lacks, and can choose the wrong order."], "values": {"mean_surface_energy_J_per_m2": 1.29, "work_function_eV": [2.94, 4.16], "mean_tensile_surface_stress_averaged_over_directions_N_per_m": 1.2, "outer_atoms_move_out_from_slab_middle_A": [{"La": -0.15}, {"Ge": -0.13}]}, "structure": {"cell": {"a": 4.371, "c": 16.376}, "sites": [["La", "4e", 0, 0, 0.1771], ["Sc", "4c", 0, 0.5, 0], ["Ge", "4e", 0, 0, 0.382]], "relaxed_in": "r²SCAN", "starting_structure": "a calculated one from the Materials Project", "slab": {"atoms": 18, "thickness_A": 12.7, "surface_cell": {"a": 4.37, "b": 8.75, "gamma": 104.5}}}, "ground_state": {"method": "r²SCAN", "program": "dft", "energy_above_hull_meV_per_atom": 0, "magnetic_order": "ferromagnetic"}, "notes_on_the_results": {"notes": ["The cut breaks 13.5 La–Ge (3.24 to 3.35 Å), 5.4 La–La (3.91 Å), 5.4 La–Sc (3.63 Å), 5.4 Sc–Ge (2.92 Å) and 5.4 Sc–Sc (3.09 Å) bonds per nm², for the two new faces together.", "Another cut of this face gives 1.26 J/m².", "Another cut of this face gives 1.26 J/m², as the mean of its two sides."]}, "run_times": {"this_property": ["The learned potential PET-OMat, first guess at the structure, which DFT may not use (6 atoms): 12 s on 4 vCPUs (AMD EPYC).", "The learned potential PET-OMat, screening and relaxations of candidate slabs, 3 runs (at most 96 atoms): from 22 s (1 face) to 62 s (12 faces) on 16 vCPUs (Intel Xeon), summing to 1.8 min.", "r²SCAN relaxation in a fixed cell, 6 runs (spin-polarised, cell with vacuum): from 23 s (12 atoms, 81 k-points, 4 steps) to 5.5 min (18 atoms, 45 k-points, 4 steps) on 16 vCPUs (AMD EPYC), summing to 22 min.", "r²SCAN single point, 11 runs (spin-polarised): from 26 s (12 atoms, 169 k-points, cell with vacuum) to 7.3 min (18 atoms, 91 k-points, cell with vacuum) on 16 vCPUs (AMD EPYC), summing to 31 min.", "Together these used 15 vCPU-hours.", "These runs were for 6 cuts of its faces together."]}}